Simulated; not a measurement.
{"formula": "InAlTe3", "space_group": "Cc", "property": "electric field gradients and quadrupole couplings", "method": {"name": "r²SCAN+rVV10", "program": "dft", "known_error": "In our tests on 74 crystals, 83 quadrupole couplings of various elements lay typically 10% from the measured ones, and within 25% four times in five, though small ones can be far off."}, "notes": ["The gradients are for atoms at rest. Vzz is the tensor's principal value of largest size. A coupling is the size of eQVzz/h, for the isotope's tabulated quadrupole moment Q (Stone, IAEA, INDC(NDS)-0833, 2021). A site's number counts its element's sites in the structure's order.", "Spin–orbit coupling is left out, which can move the gradients at and beside In and Te. In our tests it moved some heavy elements' by next to nothing, and Bi's in Bi₂Se₃ by over half.", "The remaining notes are on the crystal's structure and ground state.", "The gap in r²SCAN+rVV10 is typically 20 to 30% too narrow, by our tests.", "With spin–orbit coupling a gap in r²SCAN+rVV10 is usually too narrow, so it needn't be nearer the real one than the gap without."], "values": {"sites": {"In": {"Vzz_1e21_V_per_m2": -6.86, "asymmetry": 0.42, "isotope": "115In", "quadrupole_coupling_size_MHz": 128, "highest_NQR_line_MHz": 21.0}, "Al": {"Vzz_1e21_V_per_m2": -1.62, "asymmetry": 0.22, "Vzz_axis": "towards a neighbouring Te", "isotope": "27Al", "quadrupole_coupling_size_MHz": 5.76, "highest_NQR_line_MHz": 1.71}, "Te1": {"Vzz_1e21_V_per_m2": -23.1, "asymmetry": 0.27}, "Te2": {"Vzz_1e21_V_per_m2": -43.9, "asymmetry": 0.6}, "Te3": {"Vzz_1e21_V_per_m2": -23.5, "asymmetry": 0.14}}}, "structure": {"cell": {"a": 7.405, "b": 13.027, "c": 7.349, "beta": 106.73}, "sites": [["In", "4a", 0, 0.2481, 0], ["Al", "4a", 0.0296, 0.4167, 0.5079], ["Te", "4a", 0.3629, 0.0712, 0.6335], ["Te", "4a", 0.3873, 0.4259, 0.6466], ["Te", "4a", 0.4001, 0.2603, 0.0996]], "relaxed_in": "r²SCAN+rVV10", "starting_structure": "a calculated one, made by putting other elements into a structure from the Materials Project or the Crystallography Open Database and relaxing it with the learned potential PET-OMat"}, "ground_state": {"method": "r²SCAN+rVV10", "program": "dft", "energy_above_hull_meV_per_atom": 0, "magnetic_order": "none"}, "notes_on_the_results": {"notes": ["By Löwdin's projections, Al's p orbital along the axis of Vzz holds 0.64 electrons, and the two across it 0.60 each on average. These counts move charge from anions to cations, so they compare only between sites with like neighbours, and to about 0.03 electron. In our tests an imbalance of under 0.2 electron followed the gradient poorly."]}, "run_times": {"this_property": ["r²SCAN+rVV10 single point with electric field gradients (10 atoms, 5×5×5 k-mesh): 13 s on 16 vCPUs (AMD EPYC).", "r²SCAN+rVV10 single point (10 atoms, 5×5×5 k-mesh): 17 s on 16 vCPUs (AMD EPYC).", "Together these used 8.0 vCPU-minutes."]}}